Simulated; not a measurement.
{"formula": "Ba5Bi3F", "space_group": "I4/mcm", "property": "lattice thermal conductivity", "of": {"temperature_K": 300}, "method": {"name": "the phonons' Boltzmann equation with three-phonon, four-phonon and isotope scattering, and wave-like tunnelling between branches, on forces from r²SCAN+rVV10", "program": "The DFT code, phono3py 4.13 and FourPhonon 1.3, with our own scripts for the force constants", "known_error": "In our test of r²SCAN near 300 K on 7 crystals with such strongly damped phonons, it was typically a factor of 1.4 from the measured value, and mostly too low."}, "notes": ["The crystal is taken as perfectly ordered, and any mixing of its elements on one kind of site, as in a solid solution, would usually lower the conductivity, and greatly if their masses differ widely.", "The conductivity is a mean over directions, for the perfect lattice as it is at 0 K, whether or not that survives to this temperature.", "The force constants were fitted to the forces in 66 randomly displaced supercells, with Born charges found by perturbation theory with r²SCAN.", "The strongest bonds set the cubic forces' share, which says little of a loosely held atom.", "The carriers' medians are weighted by the heat that each mode carries, and that of the free path needn't be the product of the other two. These medians follow whichever modes still carry the heat, so more scattering can raise them.", "Branches are counted from the lowest at each wavevector.", "The phonons' mesh has 490 wavevectors, and a listed mode's share of the heat is that of all its equivalent wavevectors together. The modes nearest Γ also stand for the longer waves that the mesh misses, so their shares, and those of the lowest frequencies, depend on the mesh. The four-phonon rates are sampled at random, so the lifetime and share of a mode that is scattered mostly that way can be far off.", "Tunnelling between branches is in the conductivity, and is left out of the shares of the heat and of the medians.", "An element's sites are numbered in the order in which the structure lists them.", "Wavevectors q are in the reciprocal axes of the conventional cell.", "The vibrations are calculated without spin–orbit coupling, which can shift them with such heavy atoms.", "The remaining notes are on the crystal's structure and ground state.", "The ground state's two gaps alone don't show whether spin–orbit coupling has inverted the bands.", "Without spin–orbit coupling, the gap in r²SCAN+rVV10 of a compound of Pb, Bi or Po can be far wider than the real one, as it is in PbTe and Bi₂Te₃.", "With spin–orbit coupling a gap in r²SCAN+rVV10 is usually too narrow, unless the bands are inverted, so it needn't be nearer the real one than the gap without."], "caution": "Some of these results are doubtful; see the notes after them.", "values": {"conductivity_W_per_m_K": 0.47, "conductivity_by_axis_W_per_m_K": {"a": 0.49, "b": 0.49, "c": 0.44}, "isotopically_pure_conductivity_W_per_m_K": 0.48, "conductivity_in_100_nm_grains_W_per_m_K": 0.41, "conductivity_by_axis_within_one_100_nm_grain_W_per_m_K": {"a": 0.42, "b": 0.42, "c": 0.4}, "frequency_below_which_heat_is_carried_in_100_nm_grains_cm-1": {"50%": 30, "90%": 84}, "percent_of_heat_by_the_lowest_three_branches_in_100_nm_grains": 50, "lattice_thermal_diffusivity_mm2_per_s": 0.46, "isochoric_heat_capacity_MJ_per_m3_K": 1.04, "heat_carriers": {"median_free_path_nm": 8.1, "median_speed_km_per_s": 1.4, "median_lifetime_ps": 5.4, "percent_of_heat_capacity_that_carries_half_the_heat": 0.92}, "frequency_below_which_heat_is_carried_cm-1": {"50%": 24, "90%": 80}, "percent_of_heat_by_frequency_cm-1": {"0 to 10": 12, "10 to 20": 29, "20 to 30": 17, "30 to 40": 9, "40 to 50": 5, "50 to 60": 6, "60 to 70": 7, "70 to 80": 4, "80 to 90": 4, "90 to 100": 2, "over 100": 4}, "percent_of_heat_by_branch": {"1": 14, "2": 21, "3": 23, "4": 6, "5": 2, "6": 2, "7 to 54": 32}, "modes_that_carry_the_most_heat": [{"branch": 3, "at": "q = (1/7, 0, 0)", "equivalent_wavevectors": 4, "frequency_cm-1": 14, "speed_km_per_s": 2.8, "lifetime_ps": 24, "percent_of_heat": 5.1}, {"branch": 2, "at": "q = (1/7, 0, 0)", "equivalent_wavevectors": 4, "frequency_cm-1": 9, "speed_km_per_s": 1.9, "lifetime_ps": 52, "percent_of_heat": 5.0}, {"branch": 3, "at": "q = (1/7, 0, 1/5)", "equivalent_wavevectors": 8, "frequency_cm-1": 19, "speed_km_per_s": 2.7, "lifetime_ps": 11, "percent_of_heat": 3.6}, {"branch": 2, "at": "q = (1/7, 0, 1/5)", "equivalent_wavevectors": 8, "frequency_cm-1": 12, "speed_km_per_s": 1.8, "lifetime_ps": 25, "percent_of_heat": 3.5}, {"branch": 3, "at": "q = (1/7, 1/7, 0)", "equivalent_wavevectors": 4, "frequency_cm-1": 21, "speed_km_per_s": 2.8, "lifetime_ps": 18, "percent_of_heat": 3.1}, {"branch": 1, "at": "q = (1/7, 0, 1/5)", "equivalent_wavevectors": 8, "frequency_cm-1": 10, "speed_km_per_s": 1.4, "lifetime_ps": 30, "percent_of_heat": 2.6}, {"branch": 3, "at": "q = (0, 0, 1/5)", "equivalent_wavevectors": 2, "frequency_cm-1": 11, "speed_km_per_s": 2.5, "lifetime_ps": 33, "percent_of_heat": 2.4}, {"branch": 1, "at": "q = (1/7, 0, 0)", "equivalent_wavevectors": 4, "frequency_cm-1": 9, "speed_km_per_s": 1.7, "lifetime_ps": 28, "percent_of_heat": 2.2}], "heat_capacity_weighted_anharmonic_linewidth_percent_of_frequency": 4.2, "that_linewidth_without_four_phonon_scattering_percent": 2.7, "cubic_forces_at_classical_thermal_displacements_percent_of_harmonic": 21, "four_phonon_percent_of_heat_carrying_phonons_scattering": 17, "tunnelling_percent_of_conductivity": 29}, "structure": {"cell": {"a": 9.54, "c": 15.502}, "sites": [["Ba", "4c", 0, 0, 0], ["Ba", "16l", 0.152, 0.652, 0.1434], ["Bi", "4a", 0, 0, 0.25], ["Bi", "8h", 0.3482, 0.8482, 0], ["F", "4b", 0, 0.5, 0.25]], "relaxed_in": "r²SCAN+rVV10", "starting_structure": "a calculated one from the Alexandria database"}, "ground_state": {"method": "r²SCAN+rVV10", "program": "dft", "energy_above_hull_meV_per_atom": 0, "magnetic_order": "none"}, "notes_on_the_results": {"notes": ["The conductivity would be 18% higher without four-phonon scattering, and unchanged in the relaxation-time approximation.", "Our own correction for the longest sound waves, which phono3py's mesh samples poorly, gives 10% of the conductivity.", "The grains' walls are taken to scatter every phonon. The conductivity in grains includes 0.14 W/(m K) of tunnelling, which was calculated again with the walls' scattering added to the modes' widths. The values by axis within one grain include tunnelling.", "Tunnelling isn't calculated again for the mean values without four-phonon scattering and with one isotope of each element, but is held at 0.14 W/(m K).", "By the fitted force constants, the lowest optical mode at Γ is 32 cm⁻¹, with 100% of its kinetic energy on Ba (67% on Ba1 and 33% on Ba2); and the lowest mode of the waves that double the cell, at the zone-boundary point q = (0, 0, 1), is 8 cm⁻¹, with 93% of its kinetic energy on Ba (48% on Ba2 and 45% on Ba1). Under 40 cm⁻¹ the fit can be off by tens of cm⁻¹, and can hide a weak instability. A mode can be low because its atoms are heavy, so these shares needn't show which atom is held most loosely.", "At 300 K its phonons are strongly damped. Heat then also shifts their frequencies, which is left out, and can change the value by a third or more.", "A separate calculation of its harmonic spectrum, by frozen waves, found no imaginary mode at its own wavevectors."]}, "run_times": {"this_property": ["Drawing of randomly displaced supercells: 2 s on 4 vCPUs (AMD EPYC).", "r²SCAN+rVV10 single point, 70 runs: from 15 s (54 atoms, 4 k-points) to 2.1 min (90 atoms, 12 k-points) on 16 vCPUs, summing to 33 min.", "r²SCAN DFPT permittivity and Born charges with their ground state (18 atoms, 32 k-points, 686-point k-mesh for the density and further k-points of its own for the field's response): 5.5 min on 16 vCPUs (AMD EPYC).", "phono3py and FourPhonon, phonon Boltzmann transport with three-phonon scattering and randomly sampled four-phonon processes, after a fit of force constants to given forces (18 atoms, 490 three-phonon q-points): 3.1 min on 16 vCPUs (AMD EPYC).", "Together these used 11 vCPU-hours."]}}